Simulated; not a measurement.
{"material": "amorphous SiO₂/largely crystalline HfO₂ with an oxide layer of 75% Sn and 25% Li", "family": "dipole layers between amorphous silica and largely crystalline hafnia", "design": {"dopant": "Sn", "codopant": "Li", "share": 25}, "added_cations_1e14_per_cm2": {"Li": 1.81, "Sn": 5.44}, "method": "Learned potentials made this structure. NEP89 quenched the two films, and PET-MAD relaxed them, and then, with every mass set to 25 u, melted the middle of the stack at 5000 K, held it at 3200 K for 4.5 ps, cooled it to 1400 K in 9 ps and then to 100 K, and relaxed it. r²SCAN at 500 eV (PAW, Γ point, dipole correction) then relaxed it for up to 12 steps, towards 0.12 eV/Å. Atoms tagged 0 stayed where the potentials put them, and those tagged 2 moved as one body. The undoped stacks' and crystalline oxides' values were calculated beforehand in the DFT code, with the same PAW files. A threshold shift is the vacuum step of a blank, which is the same stack with a layer of HfO₂, less this stack's.", "check_against_measurements": "This method missed its check: for six elements, differences between mean shifts were 0.32 V off, where 0.25 was allowed and predicting no change gives 0.44. That supports a large change's direction, and not its size. The other quantities are unchecked. No measured shift was compared for Li. No measured shift was compared for Sn.", "limits": "There is no silicon channel, gate metal or fixed charge, and the layer was put at the interface by hand. The potentials have no explicit long-range electrostatics. PET-MAD's energies favour large dipoles more than r²SCAN's do, so it probably exaggerates differences between layers. The slab's free faces can set its gap. The melt's height is fixed by an assumed volume for each oxide, which the added thickness mostly repeats.", "note": "This is one small glass. Its step scatters from glass to glass by 0.6 to 1.2 V, depending on the layer, so only the mean of many is a prediction. A state's shares are as the DFT code divides it among the atoms, and another division would give other shares.", "zero_of_the_shifts": "The blank only adds HfO₂ to HfO₂, which should shift nothing, yet its vacuum step lies 0.26 ± 0.05 V from that of the stack with no layer, for an unknown cause. So the zero of these shifts is unsure by about that much, and those from the blank were mostly more negative than the measured ones.", "threshold_shift_of_all_cells_V": {"mean": -0.307, "standard_error": 0.076, "cells": 122, "mean_from_the_stack_with_no_layer": -0.059}, "r2SCAN": {"vacuum_step_hafnia_less_silica_eV": -0.383, "slab_gap_eV": 2.526, "highest_filled_state_shares": {"Si": 0.0, "O": 0.94, "Hf": 0.05, "Sn": 0.0, "Li": 0.01}, "lowest_empty_state_shares": {"Si": 0.04, "O": 0.6, "Hf": 0.01, "Sn": 0.34, "Li": 0.0}, "threshold_shift_V": -0.99, "largest_force_left_eV_per_angstrom": 0.09, "dopants": {"Li": {"effective_coordination_number": 3.07, "oxygen_bond_angstrom": 1.925, "share_of_its_oxygens_on_Si": 0.0, "share_of_its_oxygens_on_Hf": 0.83}, "Sn": {"effective_coordination_number": 4.99, "oxygen_bond_angstrom": 2.02, "share_of_its_oxygens_on_Si": 0.45, "share_of_its_oxygens_on_Hf": 0.41}}, "Si_O_Si_bridges": 42, "oxygens_on_one_Si": 12, "O_O_bonds": 0}, "structure_from_the_learned_potentials": {"cell_angstrom": [10.5, 10.5, 29.0], "elements": "Si Si Si O Si O Si O O O O Si Si Si Si O O Si O Si Si O O Si O Si O O Si O O Si O Si O Si Si O Si Si Si O O O O O O O O Si O O O O Si O O O O O O O O O O O O O O O O O O Hf Hf O O O O O O O O O Hf O O O O O O O O Hf O O O Hf O Hf O O Hf O Hf Hf Hf O O O Hf O O Hf Hf O O Hf O O Hf Hf O O O Hf Hf O O Hf Hf O Hf O O O O Hf Hf O O Hf O O O O Sn Sn Sn Sn Li O O Sn O Li Sn O O O O O O O O", "tags": "101111000111011101011101101001101000010001110000010101001001000001010111211112112111222122212111221211221122222222112222112121111211212112121221111111111111111111111", "positions_angstrom": [[3.145, 6.386, 13.462], [4.583, 10.281, 6.275], [4.481, 6.197, 10.687], [0.545, 2.041, 10.767], [10.21, 9.005, 12.276], [8.221, 3.955, 10.27], [7.96, 3.932, 8.661], [3.571, 0.845, 5.517], [2.392, 4.998, 7.779], [0.645, 1.727, 15.99], [5.698, 6.876, 9.829], [7.916, 8.638, 14.174], [2.43, 1.911, 6.034], [2.103, 1.7, 11.111], [4.564, 3.124, 10.568], [2.869, 0.782, 9.984], [4.439, 0.126, 7.878], [0.475, 4.816, 13.228], [9.932, 1.533, 7.534], [8.81, 5.211, 11.175], [9.654, 1.366, 11.275], [5.02, 4.65, 10.73], [4.771, 2.489, 9.056], [1.861, 8.797, 14.686], [5.582, 2.288, 11.542], [3.667, 1.329, 8.68], [3.128, 6.376, 9.859], [2.744, 3.464, 5.606], [8.448, 7.494, 6.832], [8.852, 8.326, 12.859], [1.062, 8.483, 16.02], [3.612, 7.319, 6.562], [1.078, 3.373, 13.561], [7.721, 10.218, 6.094], [0.664, 5.128, 5.914], [2.115, 6.365, 8.611], [6.062, 6.389, 8.301], [8.764, 2.273, 12.283], [2.249, 4.91, 6.154], [8.604, 1.15, 8.387], [9.87, 1.815, 5.93], [3.014, 3.062, 11.052], [10.396, 8.469, 10.727], [8.736, 6.525, 10.276], [9.361, 3.34, 5.592], [0.924, 1.578, 5.465], [7.606, 2.42, 8.202], [9.434, 7.773, 8.11], [8.337, 8.736, 5.792], [9.947, 7.38, 9.592], [4.711, 6.505, 7.441], [2.167, 0.94, 12.514], [7.852, 10.403, 7.706], [9.992, 0.099, 12.196], [9.651, 4.77, 6.336], [9.295, 4.494, 7.909], [0.673, 6.393, 9.292], [6.132, 10.405, 5.748], [3.072, 6.178, 5.506], [7.685, 5.151, 12.371], [4.128, 8.732, 5.976], [7.008, 7.414, 7.526], [8.808, 6.131, 6.002], [6.715, 4.896, 8.29], [2.352, 7.602, 7.572], [0.919, 8.836, 13.335], [8.712, 0.802, 5.35], [7.249, 10.09, 17.784], [2.51, 1.845, 7.661], [8.854, 0.893, 9.95], [4.15, 6.673, 12.188], [10.245, 4.873, 11.758], [8.789, 1.591, 23.576], [3.248, 6.814, 19.457], [8.583, 10.332, 19.527], [4.616, 8.634, 20.02], [2.104, 0.068, 17.691], [8.758, 3.342, 21.622], [9.907, 6.889, 17.93], [2.181, 4.835, 19.443], [1.104, 8.577, 23.65], [7.361, 8.657, 19.909], [7.504, 5.124, 19.682], [2.13, 8.679, 19.544], [4.913, 5.079, 22.106], [8.792, 8.583, 23.586], [8.756, 10.33, 21.63], [7.733, 4.843, 16.409], [6.033, 3.332, 21.81], [3.543, 1.584, 23.588], [8.761, 6.841, 21.62], [4.604, 1.542, 19.986], [0.788, 6.836, 21.82], [3.392, 3.181, 19.527], [1.619, 5.955, 13.054], [9.971, 5.174, 19.971], [3.544, 8.574, 23.576], [7.502, 6.832, 23.202], [5.097, 4.463, 16.617], [10.169, 5.087, 22.107], [6.729, 3.245, 18.223], [1.905, 6.818, 17.984], [7.497, 3.337, 23.202], [3.509, 6.813, 21.628], [8.61, 6.907, 19.517], [3.248, 10.376, 19.514], [10.169, 8.582, 22.119], [3.503, 10.336, 21.631], [3.504, 3.324, 21.622], [3.542, 5.07, 23.582], [10.169, 1.585, 22.114], [1.102, 1.585, 23.644], [1.099, 5.085, 23.64], [7.5, 10.334, 23.21], [5.955, 8.6, 18.475], [7.117, 7.246, 14.459], [0.781, 3.335, 21.824], [2.253, 10.33, 23.22], [6.353, 8.58, 23.634], [0.782, 10.332, 21.836], [8.465, 3.24, 19.518], [6.087, 5.333, 18.24], [6.348, 5.083, 23.631], [4.687, 6.942, 18.076], [8.789, 5.091, 23.573], [0.607, 5.221, 18.197], [3.256, 4.076, 15.898], [3.33, 2.268, 15.014], [7.507, 1.482, 19.798], [2.252, 6.827, 23.213], [0.716, 8.534, 17.99], [2.594, 10.289, 14.922], [4.912, 1.584, 22.112], [9.935, 8.572, 19.929], [6.35, 1.59, 23.635], [9.952, 1.556, 19.933], [7.173, 7.037, 17.99], [4.92, 8.578, 22.109], [0.586, 1.486, 18.102], [6.028, 10.334, 21.825], [8.278, 1.975, 15.879], [2.253, 3.331, 23.211], [6.034, 6.829, 21.811], [4.703, 4.984, 19.816], [1.472, 4.508, 16.521], [9.828, 5.133, 14.355], [7.538, 0.154, 15.882], [7.061, 3.18, 12.379], [6.64, 3.107, 16.207], [7.898, 5.488, 14.553], [9.887, 3.191, 15.998], [5.689, 1.289, 16.061], [6.696, 3.767, 14.222], [3.697, 0.799, 16.474], [6.85, 9.886, 14.117], [6.032, 1.478, 18.762], [1.595, 1.576, 14.276], [4.56, 10.105, 17.892], [3.466, 2.596, 17.564], [9.977, 3.328, 18.026], [2.028, 1.669, 19.62], [3.047, 7.752, 14.325], [3.724, 5.186, 14.337], [8.814, 9.145, 15.448], [9.991, 10.323, 17.993]]}, "structure_after_r2SCAN": {"cell_angstrom": [10.5, 10.5, 29.0], "elements": "Si Si Si O Si O Si O O O O Si Si Si Si O O Si O Si Si O O Si O Si O O Si O O Si O Si O Si Si O Si Si Si O O O O O O O O Si O O O O Si O O O O O O O O O O O O O O O O O O Hf Hf O O O O O O O O O Hf O O O O O O O O Hf O O O Hf O Hf O O Hf O Hf Hf Hf O O O Hf O O Hf Hf O O Hf O O Hf Hf O O O Hf Hf O O Hf Hf O Hf O O O O Hf Hf O O Hf O O O O Sn Sn Sn Sn Li O O Sn O Li Sn O O O O O O O O", "tags": "101111000111011101011101101001101000010001110000010101001001000001010111211112112111222122212111221211221122222222112222112121111211212112121221111111111111111111111", "positions_angstrom": [[3.334, 6.224, 13.448], [4.583, 10.281, 6.275], [4.501, 6.19, 10.652], [0.606, 1.918, 10.777], [10.386, 8.883, 12.26], [8.272, 3.925, 10.26], [7.96, 3.932, 8.661], [3.571, 0.845, 5.517], [2.392, 4.998, 7.779], [0.954, 1.528, 15.969], [5.712, 6.889, 9.813], [8.159, 8.426, 14.149], [2.43, 1.911, 6.034], [2.165, 1.612, 11.123], [4.596, 3.106, 10.572], [2.9, 0.726, 9.961], [4.439, 0.126, 7.878], [0.666, 4.647, 13.166], [9.932, 1.533, 7.534], [8.933, 5.144, 11.178], [9.72, 1.238, 11.275], [5.012, 4.642, 10.651], [4.771, 2.489, 9.056], [2.077, 8.66, 14.645], [5.656, 2.301, 11.52], [3.667, 1.329, 8.68], [3.124, 6.402, 9.862], [2.744, 3.464, 5.606], [8.448, 7.494, 6.832], [9.089, 8.093, 12.836], [1.3, 8.331, 15.98], [3.612, 7.319, 6.562], [1.227, 3.177, 13.462], [7.721, 10.218, 6.094], [0.664, 5.128, 5.914], [2.115, 6.365, 8.611], [6.062, 6.389, 8.301], [8.838, 2.156, 12.275], [2.249, 4.91, 6.154], [8.604, 1.15, 8.387], [9.87, 1.815, 5.93], [3.066, 2.98, 11.092], [10.532, 8.407, 10.682], [8.809, 6.476, 10.304], [9.361, 3.34, 5.592], [0.924, 1.578, 5.465], [7.606, 2.42, 8.202], [9.434, 7.773, 8.11], [8.337, 8.736, 5.792], [9.976, 7.347, 9.577], [4.711, 6.505, 7.441], [2.281, 0.779, 12.475], [7.852, 10.403, 7.706], [10.044, -0.044, 12.183], [9.651, 4.77, 6.336], [9.295, 4.494, 7.909], [0.658, 6.328, 9.234], [6.132, 10.405, 5.748], [3.072, 6.178, 5.506], [7.838, 5.056, 12.396], [4.128, 8.732, 5.976], [7.008, 7.414, 7.526], [8.808, 6.131, 6.002], [6.715, 4.896, 8.29], [2.352, 7.602, 7.572], [1.131, 8.741, 13.282], [8.712, 0.802, 5.35], [7.621, 9.926, 17.738], [2.51, 1.845, 7.661], [8.894, 0.847, 9.934], [4.268, 6.632, 12.167], [10.38, 4.77, 11.713], [9.252, 1.346, 23.508], [3.677, 6.583, 19.395], [9.003, 10.104, 19.477], [5.068, 8.409, 19.947], [2.501, -0.156, 17.638], [9.222, 3.097, 21.554], [10.322, 6.643, 17.865], [2.633, 4.59, 19.335], [1.567, 8.332, 23.582], [7.802, 8.423, 19.826], [7.941, 4.884, 19.615], [2.574, 8.45, 19.495], [5.376, 4.834, 22.038], [9.256, 8.338, 23.518], [9.219, 10.085, 21.562], [8.086, 4.605, 16.389], [6.496, 3.088, 21.742], [4.006, 1.339, 23.52], [9.225, 6.596, 21.552], [5.054, 1.292, 19.894], [1.252, 6.591, 21.753], [3.841, 2.934, 19.47], [1.833, 5.76, 13.003], [10.42, 4.939, 19.905], [4.008, 8.329, 23.508], [7.966, 6.587, 23.134], [5.452, 4.254, 16.597], [10.632, 4.842, 22.039], [7.118, 2.995, 18.18], [2.322, 6.605, 17.926], [7.96, 3.092, 23.134], [3.973, 6.568, 21.56], [9.038, 6.669, 19.454], [3.691, 10.141, 19.453], [10.632, 8.337, 22.051], [3.966, 10.091, 21.563], [3.967, 3.079, 21.554], [4.006, 4.825, 23.514], [10.633, 1.34, 22.046], [1.565, 1.34, 23.576], [1.563, 4.84, 23.572], [7.964, 10.089, 23.142], [6.379, 8.372, 18.401], [7.352, 7.052, 14.48], [1.244, 3.09, 21.756], [2.717, 10.086, 23.152], [6.817, 8.335, 23.566], [1.245, 10.087, 21.768], [8.89, 3.006, 19.474], [6.508, 5.106, 18.196], [6.811, 4.838, 23.564], [5.106, 6.708, 18.021], [9.253, 4.846, 23.505], [1.031, 4.993, 18.134], [3.631, 3.87, 15.835], [3.647, 2.078, 14.916], [7.944, 1.251, 19.77], [2.716, 6.582, 23.145], [1.117, 8.306, 17.976], [2.871, 10.12, 14.855], [5.375, 1.339, 22.044], [10.38, 8.328, 19.852], [6.813, 1.345, 23.567], [10.392, 1.332, 19.872], [7.596, 6.805, 17.93], [5.384, 8.333, 22.042], [1.002, 1.266, 18.075], [6.491, 10.089, 21.758], [8.598, 1.77, 15.768], [2.716, 3.086, 23.143], [6.498, 6.584, 21.743], [5.143, 4.744, 19.763], [1.853, 4.294, 16.429], [10.068, 5.006, 14.316], [7.852, -0.042, 15.822], [7.172, 3.109, 12.356], [6.97, 2.878, 16.181], [8.148, 5.308, 14.565], [10.188, 2.97, 15.997], [6.01, 1.071, 15.987], [6.909, 3.606, 14.229], [4.037, 0.569, 16.395], [7.106, 9.675, 14.084], [6.491, 1.215, 18.7], [1.864, 1.436, 14.257], [4.933, 9.828, 17.77], [3.82, 2.352, 17.475], [10.383, 3.105, 17.974], [2.475, 1.435, 19.578], [3.225, 7.569, 14.326], [3.99, 5.018, 14.264], [9.097, 8.944, 15.382], [10.4, 10.106, 17.95]]}, "run_times": ["melt and quench of 2 cells with the learned potential PET-MAD, 64 runs (165 atoms): 2,043 to 7,352 s each on 4 vCPUs (AMD EPYC, Intel Xeon).", "r²SCAN relaxation, 126 runs (165 atoms): 115 to 735 s each on 16 vCPUs (AMD EPYC, Intel Xeon).", "HSE06 single point, 3 runs (165 atoms): 440 to 572 s each on 16 vCPUs (AMD EPYC)."]}